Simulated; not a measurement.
{"formula": "Ba2VO4", "space_group": "P2_1/c", "property": "relaxed structure and formation energy", "method": {"name": "r²SCAN+U (U = 1 eV on V)", "program": "dft", "known_error": "On oxides and halides with a U in our tests, it missed measured formation enthalpies by 0.03 eV per atom and volumes by 1% on average. Its competing phases and elements may have used one too. Put on one zero, their energies agreed within 0.13 meV per atom in nine of ten, but about one magnetic run in fifty ended in another state."}, "notes": ["A learned potential took the relaxation's first steps, and DFT finished it. No distortion of lower symmetry was looked for, except any that an order of spins or orbitals brings, so the crystal may be unstable against one.", "The hull is built from a list of measured and predicted phases of these elements, in the same method. Most of those were relaxed by a learned potential and then loosely by DFT, which in a few left the potential's cell as it was.", "The energies of the metals with a U, and of O₂, F₂ and Cl₂, each have a shift that is fitted to measured formation enthalpies.", "A label such as Ba1 counts that element's sites, in the structure's order.", "The formation energy is relative to bcc Ba, V's fitted energy and O₂'s fitted energy.", "In our tests on six oxides and oxyhalides of Ti or V with one d electron, the gap in r²SCAN with a U was 0.1 to 0.7 eV too narrow in three, but about 0.8 too wide in the three whose measured gaps are only 0.1 to 0.2 eV.", "r²SCAN+U can choose the wrong magnetic order, or give one to a crystal that really has none.", "A U can give moments to a compound with one d electron that really has none, as it does the metal SrVO₃, and VO₂, whose ions really pair."], "caution": "Some of these results are doubtful; see the notes after them.", "structure": {"cell": {"a": 6.129, "b": 7.689, "c": 11.644, "beta": 117.86}, "sites": [["Ba", "4e", 0.0265, 0.0043, 0.3029], ["Ba", "4e", 0.3155, 0.6565, 0.5751], ["V", "4e", 0.3401, 0.2193, 0.5816], ["O", "4e", 0.1421, 0.178, 0.1353], ["O", "4e", 0.2468, 0.174, 0.9268], ["O", "4e", 0.2904, 0.5078, 0.0824], ["O", "4e", 0.3358, 0.7406, 0.3314]], "relaxed_in": "r²SCAN+U (U = 1 eV on V)", "before_relaxation": {"source": "a calculated one from the Materials Project", "space_group": "P2_1/c", "cell": {"a": 6.166, "b": 7.739, "c": 11.66, "beta": 117.95}, "sites": [["Ba", "4e", 0.0267, 0.0049, 0.3038], ["Ba", "4e", 0.3164, 0.6554, 0.5763], ["V", "4e", 0.3406, 0.2198, 0.5819], ["O", "4e", 0.1432, 0.1782, 0.1358], ["O", "4e", 0.2483, 0.1715, 0.9277], ["O", "4e", 0.2902, 0.5062, 0.0825], ["O", "4e", 0.3355, 0.7418, 0.3302]]}}, "values": {"formation_energy_eV_per_atom": -2.958, "energy_above_hull_meV_per_atom": 0, "band_gap_eV": 1.02, "gap_is_direct": false, "least_direct_gap_eV": 1.06, "density_g_per_cm3": 5.33, "volume_Å3_per_atom": 17.33, "magnetic_order": "ferromagnetic", "kind_of_order_is_decided_in_this_method": false, "net_moment_μB_per_formula_unit": 1.0, "dimensions_of_bonding": 3, "is_polar": false, "nearest_neighbours_Å": {"V–O": 1.77, "Ba–O": 2.59}, "neighbours": {"Ba1": "8 O at 2.69 to 2.93 Å", "Ba2": "8 O (7 at 2.59 to 3.03 and 1 at 3.44 Å) and 1 V at 3.36 Å [2 more O at 3.59 to 3.68 Å]", "V": "4 O (1 at 1.77, 2 at 1.79 and 1 at 1.81 Å) [VO₄ tetrahedron, angles 101 to 119°]", "O1 and O4": "1 V at 1.79 Å and 4 Ba at 2.69 to 3.03 Å", "O2": "1 V at 1.81 Å and 5 Ba (4 at 2.70 to 2.99 and 1 at 3.44 Å)", "O3": "1 V at 1.77 Å and 3 Ba (1 at 2.59, 1 at 2.83 and 1 at 2.88 Å)"}, "shortest_distances_of_other_pairs_Å": {"Ba–V": 3.34, "Ba–Ba": 3.88}, "lowest_mixture_of_other_formulas": [{"formula": "Ba3VO5", "space_group": "P4/ncc", "share_of_atoms": 0.571, "formation_energy_eV_per_atom": -2.941, "structure_is_by_analogy": true}, {"formula": "Ba3V2O8", "space_group": "R-3m", "share_of_atoms": 0.413, "formation_energy_eV_per_atom": -3.077, "structure_is_from": "the Materials Project"}, {"formula": "V", "share_of_atoms": 0.016}], "energy_above_that_mixture_meV_per_atom": -8}, "notes_on_the_results": {"notes": ["Another state ties with parallel spins, which are shown by convention.", "The lowest orders that were compared lie within 1 meV per magnetic atom of each other, so in this method the crystal would order only below about 10 K, if at all, unless other pairs of spins couple more strongly.", "Through its 8 O, Ba1 shares faces with 6 Ba, edges with 1 Ba and 2 V, and corners with 4 Ba and 4 V. Through its 8 O, Ba2 shares faces with 5 Ba, edges with 1 Ba and 3 V, and corners with 8 Ba and 2 V. Through its 4 O, V shares edges with 5 Ba, and corners with 6 Ba.", "Another structure of this formula, one built by analogy with a form of Ba₂CrO₄, in space group Pnma, lies 6 meV per atom above the crystal.", "The relaxed crystal is itself among the listed phases, one from the Materials Project, and the Materials Project or the COD lists a sample in its space group.", "The lowest calculated mixture of competing phases rests on the fitted energy of V, with which that metal's compounds are usually off by 0.1 eV for each of its atoms, and seldom by over 0.3. Alloys and other metal-rich compounds of V are left out in r²SCAN+U, and one of them might lower the mixture.", "The magnetic order is undecided, since the lowest states are too close to rank with confidence.", "The gap depends on the order: in r²SCAN+U and on the same k-points, another state, with opposed spins and no net moment, has a gap that is 0.11 eV wider.", "Occupations of the d shells' natural orbitals, out of 1 for each spin, with U = 1 eV on V: V, majority 0.96, 0.34, 0.29, 0.28, 0.26 and minority 0.30, 0.27 × 2, 0.22, 0.17.", "The electrons with a U may settle in several states, and this is the lowest that a search found in this cell.", "The band gap is indirect, from a point near k = (0.33, 0.42, −0.56) to a point near k = (0.2, 0, −0.2). Both edges of the gap belong to the majority spin. The least direct gap within one spin lies at a point near k = (0.25, 0, 0.16). Here k is in the reciprocal axes of the conventional cell."]}, "run_times": {"relaxation_and_ground_state": ["The learned potential PET-OMat, first guess at the structure, which DFT may not use (28 atoms): 10 s on 4 vCPUs (AMD EPYC).", "r²SCAN+U single point, 21 runs (spin-polarised): from 11 s (28 atoms, 24 k-points, light settings) to 68 s (56 atoms, 48 k-points) on 16 vCPUs (AMD EPYC), summing to 8.3 min.", "r²SCAN+U single point, 3 runs (28 atoms, light settings): from 13 s (24 k-points) to 23 s (12 k-points, spin-polarised) on 4 vCPUs (AMD EPYC), summing to 55 s.", "r²SCAN+U search for the lowest filling of the orbitals, 2 runs (28 atoms, 6 k-points, spin-polarised, light settings): 27 s to 3.2 min each on 4 vCPUs (AMD EPYC).", "r²SCAN+U relaxation (28 atoms, 40 k-points, spin-polarised, 7 steps): 41 s on 16 vCPUs (AMD EPYC).", "r²SCAN+U single point with band energies, 3 runs (28 atoms, 96 k-points, spin-polarised): from 33 s (bands at 10 k-points) to 44 s (bands at 74 k-points) on 16 vCPUs (AMD EPYC), summing to 2.0 min.", "Together these used 3.2 vCPU-hours."]}}